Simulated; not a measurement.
{"formula": "Sc3TaO7", "space_group": "Cmcm", "property": "refractive index and optical absorption", "method": {"name": "r²SCAN by independent particles, moved to HSE06's gap, without excitons, local fields, phonons or spin–orbit coupling", "program": "dft", "known_error": "In our tests on 54 crystals with direct gaps over 1.2 eV, it missed the refractive index measured below the gap by 3% on average, while Abbe numbers were about a quarter too high, and absorption near the edge was often only half the measured."}, "notes": ["The onsets share the error of HSE06's gap. In our tests on 35 oxides of early transition metals to which it gave over 4 eV, HSE06's gap was always wider than the measured one, mostly an edge of absorption, by 1.0 eV on average.", "Coordinates of k are in the reciprocal axes of the conventional cell.", "The remaining notes are on the crystal's structure and ground state.", "In a wide-gap oxide of Ti, V, Nb, Ta, Mo or W, the gap in r²SCAN is typically 0 to 15% below the measured edge of absorption, by our tests."], "structure": {"cell": {"a": 7.063, "b": 9.992, "c": 7.141}, "sites": [["Sc", "4a", 0, 0, 0], ["Sc", "8g", 0.2309, 0.2644, 0.25], ["Ta", "4b", 0, 0.5, 0], ["O", "4c", 0, 0.1425, 0.25], ["O", "4c", 0, 0.4186, 0.25], ["O", "4c", 0, 0.8724, 0.25], ["O", "16h", 0.2055, 0.3725, 0.5392]], "relaxed_in": "r²SCAN", "starting_structure": "a guess, made by putting other elements into another crystal's structure, and relaxing or resizing it with learned potentials"}, "values": {"refractive_index_at_long_wavelengths": 2.11, "electronic_permittivity": 4.46, "refractive_index_at_589_nm": 2.16, "refractive_index_at_589_nm_by_polarisation": {"along a": 2.19, "along b": 2.18, "along c": 2.11}, "birefringence_at_long_wavelengths": 0.074, "birefringence_at_589_nm": 0.083, "abbe_number": 32, "onset_of_direct_absorption_at_1_per_μm_eV": 5.17, "onset_above_band_gap_eV": 0.44, "onset_of_direct_absorption_at_10_per_μm_eV": 5.44, "direct_absorption_at_589_nm_per_μm": 0, "efficiency_of_an_ideal_solar_cell_0.5_μm_thick_by_direct_absorption_percent": 0.0}, "ground_state": {"method": "r²SCAN", "program": "dft", "energy_above_hull_meV_per_atom": 108, "magnetic_order": "none"}, "notes_on_the_results": {"notes": ["Every transition is moved up by 1.08 eV, which makes the least direct gap 4.73 eV, as in HSE06. That is also its band gap.", "The transition across r²SCAN's least direct gap, at the zone-boundary point k = (0, 1, 0), is forbidden or nearly so: its Kane energy 2|p|²/m is under 0.01 eV. The first transition at that point whose mean Kane energy is 1 eV or more lies 1.26 eV higher.", "Direct absorption that is under 1 per μm, but can still matter in a thick piece, begins at the least direct gap of 4.73 eV.", "The polarisations' onsets lie close together: their spread, from where one reaches 1 per μm to where all do, is 0.05 eV.", "Up to 12 eV, the mean ε₂, smoothed, has peaks of 7.4 at 7.5 eV and 7.1 at 9.3 eV.", "The remaining notes are on the crystal's structure and ground state.", "Another structure of this formula, one built by analogy with a form of Y₃TaO₇, in space group C222_1, lies 13 meV per atom below the crystal."]}, "run_times": {"this_property": ["HSE06 single point with band energies (22 atoms, 3×3×3 k-mesh, bands at 6 k-points): 27 s on 16 vCPUs (AMD EPYC).", "r²SCAN single point with independent-particle optics, 2 runs (22 atoms, 60 k-points): 24 s (1 k-point for the optics, 76 empty bands) and 11 min (99 empty bands) on 4 vCPUs (AMD EPYC).", "Together these used 51 vCPU-minutes."]}}